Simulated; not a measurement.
{"formula": "SnSbBS4", "space_group": "P2_1", "property": "electric field gradients and quadrupole couplings", "method": {"name": "r²SCAN+rVV10", "program": "dft", "known_error": "In our tests on 74 crystals, 83 quadrupole couplings of various elements lay typically 10% from the measured ones, and within 25% four times in five, though small ones can be far off."}, "notes": ["The gradients are for atoms at rest. Vzz is the tensor's principal value of largest size. A coupling is the size of eQVzz/h, for the isotope's tabulated quadrupole moment Q (Stone, IAEA, INDC(NDS)-0833, 2021). A site's number counts its element's sites in the structure's order.", "Spin–orbit coupling is left out, which can move the gradients at and beside Sn and Sb. In our tests it moved some heavy elements' by next to nothing, and Bi's in Bi₂Se₃ by over half.", "The remaining notes are on the crystal's structure and ground state.", "The gap in r²SCAN+rVV10 is typically 20 to 30% too narrow, by our tests."], "caution": "Some of these results are doubtful; see the notes after them.", "structure": {"cell": {"a": 5.976, "b": 6.22, "c": 9.264, "beta": 108.03}, "sites": [["Sn", "2a", 0.2311, 0, 0.4376], ["Sb", "2a", 0.1975, 0.9277, 0.8389], ["B", "2a", 0.3386, 0.4254, 0.8007], ["S", "2a", 0.0586, 0.4209, 0.8367], ["S", "2a", 0.0884, 0.411, 0.4205], ["S", "2a", 0.4872, 0.1786, 0.7814], ["S", "2a", 0.4945, 0.6712, 0.7931]], "relaxed_in": "r²SCAN+rVV10", "starting_structure": "a guess, made by putting other elements into another crystal's structure, and relaxing or resizing it with learned potentials"}, "values": {"sites": {"Sn": {"Vzz_1e21_V_per_m2": -12.1, "asymmetry": 0.3}, "Sb": {"Vzz_1e21_V_per_m2": -22.1, "asymmetry": 0.18, "Vzz_axis": "at 57° to its shortest bond (to S)", "isotope": "121Sb", "quadrupole_coupling_size_MHz": 290, "highest_NQR_line_MHz": 86.4}, "B": {"Vzz_1e21_V_per_m2": 2.45, "asymmetry": 0.03, "isotope": "11B", "quadrupole_coupling_size_MHz": 2.4, "highest_NQR_line_MHz": 1.2}, "S1": {"Vzz_1e21_V_per_m2": -7.9, "asymmetry": 0.57, "isotope": "33S", "quadrupole_coupling_size_MHz": 13.3, "highest_NQR_line_MHz": 6.97}, "S2": {"Vzz_1e21_V_per_m2": -8.7, "asymmetry": 0.91, "isotope": "33S", "quadrupole_coupling_size_MHz": 14.6, "highest_NQR_line_MHz": 8.23}, "S3": {"Vzz_1e21_V_per_m2": 8.99, "asymmetry": 0.63, "isotope": "33S", "quadrupole_coupling_size_MHz": 15.1, "highest_NQR_line_MHz": 8.02}, "S4": {"Vzz_1e21_V_per_m2": 8.19, "asymmetry": 0.84, "isotope": "33S", "quadrupole_coupling_size_MHz": 13.7, "highest_NQR_line_MHz": 7.64}}}, "ground_state": {"method": "r²SCAN+rVV10", "program": "dft", "energy_above_hull_meV_per_atom": 0, "magnetic_order": "none"}, "notes_on_the_results": {"notes": ["By Löwdin's projections, Sb's p orbital along the axis of Vzz holds 0.94 electrons, and the two across it 0.71 each on average. These counts move charge from anions to cations, so they compare only between sites with like neighbours, and to about 0.03 electron. In our tests such counts followed large changes of a gradient, but not always those of about 10%.", "Where the asymmetry is near 1, Vzz's sign and axis say little."]}, "run_times": {"this_property": ["r²SCAN+rVV10 single point with electric field gradients (14 atoms, 120 k-points): 12 s on 16 vCPUs (AMD EPYC).", "r²SCAN+rVV10 single point (14 atoms, 120 k-points): 14 s on 16 vCPUs (AMD EPYC).", "Together these used 6.9 vCPU-minutes."]}}